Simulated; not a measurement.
{"formula": "FeRu2O6", "space_group": "P4_2/mnm", "property": "band gap", "method": {"name": "HSE06, without phonons or spin–orbit coupling", "program": "dft", "known_error": "In our tests on 44 magnetic insulators of 3d metals, HSE06 missed the measured gap, mostly an edge of absorption, by 0.7 eV on average, and was usually too wide."}, "notes": ["An atomic sphere holds only a third to three quarters of a 4d or 5d ion's spin.", "The remaining notes are on the crystal's structure and ground state.", "r²SCAN+U can choose the wrong magnetic order, or give one to a crystal that really has none."], "caution": "Some of these results are doubtful; see the notes after them.", "values": {"band_gap_eV": 0.3, "gap_type": "indirect", "valence_top_at": "X", "conduction_bottom_at": "Γ", "least_direct_gap_eV": 0.42, "least_direct_gap_at": "X", "sizes_of_the_largest_moments_within_atomic_spheres_μB": {"Fe": 3.97, "Ru": 1.27}}, "structure": {"cell": {"a": 4.544, "c": 9.163}, "sites": [["Fe", "2a", 0, 0, 0], ["Ru", "4e", 0, 0, 0.3309], ["O", "4f", 0.3111, 0.3111, 0], ["O", "8j", 0.3001, 0.3001, 0.3307]], "relaxed_in": "r²SCAN+U (U = 2.5 eV on Fe)", "starting_structure": "a guess, made by putting other elements into another crystal's structure, and relaxing or resizing it with learned potentials"}, "ground_state": {"method": "r²SCAN+U", "program": "dft", "energy_above_hull_meV_per_atom": 0, "band_gap_eV": 0.0, "magnetic_order": "antiferromagnetic"}, "notes_on_the_results": {"notes": ["HSE06 can hold up moments and open a false gap in a compound of a 4d or 5d metal that is really a metal, as many ruthenates and molybdates are.", "The remaining notes are on the crystal's structure and ground state.", "The crystal comes out as a metal with its U, which suits insulators: a U favours moments, and an order of charges or orbitals that would open a gap can be missed.", "The ground state leaves out spin–orbit coupling, which is strong on Ru, and can change or remove the moments, and with them the order and any gap."]}, "run_times": {"this_property": ["HSE06 single point with band energies, 3 runs (18 atoms, 72 k-points, spin-polarised): from 54 s (bands at 9 k-points) to 76 s (bands at 13 k-points) on 16 vCPUs (AMD EPYC), summing to 3.1 min.", "PBEsol+U single point, 6 runs (18 atoms, 16 k-points, spin-polarised): 8 to 12 s each on 4 vCPUs (AMD EPYC), summing to 58 s.", "PBEsol+U search for the lowest filling of the orbitals (18 atoms, 16 k-points, spin-polarised, light settings): 54 s on 4 vCPUs (AMD EPYC).", "Together these used 57 vCPU-minutes."]}}